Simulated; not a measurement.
{"formula": "V2N", "space_group": "P-31m", "property": "orbital make-up of the electronic states", "method": {"name": "r²SCAN, with Löwdin's projections of the states", "program": "our DFT code", "known_error": "In our tests on 61 crystals, our DFT code and VASP agreed within 0.05 eV on a centre and 1 point on a share nine times in ten, but another choice of orbitals often changes a share by 10 to 60% of itself, and typically moves a centre by 0.1 eV, or by 0.3 for an early metal's d and 0.7 for a metal's p."}, "notes": ["Our DFT code projects the states on free atoms' orbitals, made orthogonal by Löwdin's method, and our own script averages over energy, so counts and shares are approximate.", "A shell's centre is the mean energy of the middle 80% of its filled states, over all its element's atoms, and its marks are the means around their 10% and 90% points. Its count includes its share of the bonds, so a formally empty shell has one too.", "What a shell has below the lowest energy that is counted, as in the 2s bands of N, O and F, is left out, so its count can be short.", "Energies are from the Fermi level, and states are counted down to −12 eV. A shell may have gaps between its marks, so its centre is a mean and needn't be a level. Weight in a distant band can pull a mark far out, and the centre too.", "Densities of states are of both spins, and are converged to about 5%, except beside narrow peaks and in dips. Those at the Fermi level are averaged over about 0.1 eV, so beside a steep edge they take in its tail.", "The rest of the states lies in shells that aren't named, such as most elements' outer s, or in no orbital, as between the atoms. Most metals' empty p shells aren't projected on, so their neighbours' counts and shares take in part of that weight."], "structure": {"cell": {"a": 4.874, "c": 4.519}, "sites": [["V", "6k", 0.3371, 0, 0.2455], ["N", "1a", 0, 0, 0], ["N", "2d", "1/3", "2/3", 0.5]], "relaxed_in": "r²SCAN", "starting_structure": "a calculated one from the Materials Project"}, "values": {"filled_shells": {"V 3d": {"electrons_per_atom": 3.8, "centre_eV": -2.5, "lower_mark_eV": -6.6, "upper_mark_eV": -0.6}, "N 2p": {"electrons_per_atom": 4.1, "centre_eV": -6.44, "lower_mark_eV": -7.7, "upper_mark_eV": -4.9}}, "states_at_the_fermi_level_per_eV_per_atom": 0.51, "mean_states_per_eV_per_atom_in_ranges_from_the_fermi_level": {"−1.5 to 0 eV": 0.61, "−0.3 to 0 eV": 0.44, "0 to 0.3 eV": 0.63, "0 to 1.5 eV": 1.01}, "shares_at_the_fermi_level_percent": {"V 3d": 93, "N 2p": 2, "the rest": 5}, "states_at_the_fermi_level_per_eV_per_atom_of_its_element": {"V 3d": 0.72, "N 2p": 0.031}}, "ground_state": {"method": "r²SCAN", "program": "our DFT code", "energy_above_hull_meV_per_atom": 0, "magnetic_order": "none"}, "notes_on_the_results": {"notes": ["Within 1.5 eV of the Fermi level the density of states, per eV and atom and averaged over about 0.1 eV, is highest (1.42) at +1.35 eV. Within 1.5 eV of the Fermi level it is lowest (0.41) at −0.55 eV."]}, "run_times": {"this_property": ["Our DFT code, r²SCAN single point with density of states (9 atoms, 648 k-points, 3,840-point k-mesh for the density of states): 10 s on 16 vCPUs (AMD EPYC)."]}}